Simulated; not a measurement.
{"formula": "Ge2SiAs3", "space_group": "C2/m", "property": "doping limits", "method": {"name": "r²SCAN+rVV10 supercells of the charged native defects, at one k-point, corrected for their size, and set against HSE06's band edges", "program": "VASP 6.6.1, with our DFT code for the band edges and the permittivity, and pydefect 0.10.1 for the correction", "known_error": "Where two crystals' limits differed by 0.75 eV or more, the one with the lower value had reached the higher measured carrier density in 26 of 26 p-type pairs, mostly against three oxides, and 36 of 47 n-type ones, and in wide gaps the limits can be too hopeful by 0.7 eV or more."}, "notes": ["The limits are from vacancies of Ge, Si and As; the vacancy of a whole Ge₂ group; interstitial Ge, Si and As; the antisites Ge on Si, Ge on As, Si on Ge, Si on As, As on Ge and As on Si. Net charges are in brackets, with any spin. The elements' usual charges are no guide here, so each is taken with its electrons paired at growing charges of both signs, up to one that is too great for it, and beyond 4 only as far as its ions' full charges lead. Unpaired electrons are tried where one of those states has a level for them. A listed state needn't be the defect's stable one anywhere in the gap, and at a high charge may include carriers that the host traps beside it. A defect that rebuilds its bonds in a way that wasn't calculated may cost less, which would make a limit too hopeful. No group was calculated as an interstitial. The supercell has 48 atoms, and its images lie 9.8 Å apart. There, at one mean-value k-point, away from Γ, VASP relaxed 255 defect structures with PBEsol, and then, with r²SCAN+rVV10, each defect's best at each charge that it held. A relaxation stops, often at its first step in the second functional, once it is predicted to gain under 4 meV more in the first or 8 meV in the second, and that gain is counted. One that runs out of steps may have up to 50 meV left. The size correction (after Kumagai and Oba) uses a static permittivity of 10.0 to 13.4 by axis.", "A limit is the Fermi level at which the first of these native defects costs nothing, and says nothing of whether a dopant dissolves or is shallow."], "caution": "The crystal's structure or ground state is in some doubt; see the notes after the results.", "values": {"host_band_gap_eV": 1.1, "p_type_limit_above_valence_band_eV": -0.44, "n_type_limit_below_conduction_band_eV": -0.02, "growth_for_these_limits": "the best for each doping"}, "structure": {"cell": {"a": 16.115, "b": 3.741, "c": 9.607, "beta": 104.11}, "sites": [["Ge", "4i", 0.0685, 0, 0.0895], ["Ge", "4i", 0.2598, 0, 0.7049], ["Si", "4i", 0.371, 0, 0.5799], ["As", "4i", 0.0385, 0, 0.3313], ["As", "4i", 0.3406, 0, 0.3256], ["As", "4i", 0.3428, 0, 0.9547]], "relaxed_in": "r²SCAN+rVV10", "starting_structure": "a calculated one, made by putting other elements into a structure from the Materials Project or the Crystallography Open Database and relaxing it with the learned potential PET-OMat"}, "ground_state": {"method": "r²SCAN+rVV10", "program": "our DFT code", "energy_above_hull_meV_per_atom": 4, "magnetic_order": "none"}, "notes_on_the_results": {"notes": ["Aligned by the mean electrostatic potential, HSE06's valence-band top lies 0.11 eV below r²SCAN+rVV10's, and its conduction-band bottom 0.22 eV above r²SCAN+rVV10's, whose gap is 0.77 eV with the supercell's settings. The chemical potentials are bounded by the crystal's competing phases, calculated in our DFT code with r²SCAN+rVV10 at 0 K. Any lower form of its own formula is ignored. These energies put the crystal 4 meV per atom above its competing phases of other formulas, which is within the functional's error, so it is taken as level with them, which narrows the chemical potentials' range or fixes them.", "p-type limit: −0.44 eV, counted from the valence-band top into the gap, and so inside the band. Only with the Fermi level there would As on Si (+) cost nothing. This is with chemical potentials, counted from the elements at 0 K, of 0.00 eV for Ge, −0.12 eV for Si and −0.11 eV for As, in equilibrium with elemental Ge, solid GeAs from the Materials Project and solid GeSi₂As₃ from OQMD. The limit depends on how stable solid GeSi₂As₃ really is, for which only a predicted structure was used.", "In that growth, with the Fermi level at the valence-band top, the formation energies, in the order in which the donors would pin it, are 0.44 eV for As on Si (+), 0.46 eV for As on Ge (+), 0.58 eV for Ge on Si (+, spin 1/2), 1.41 eV for Ge on Si (2+), 1.50 eV for interstitial Ge (2+), 2.78 eV for interstitial As (3+), 2.82 eV for interstitial Ge (3+, spin 1/2), 3.94 eV for interstitial Ge (4+), 2.17 eV for interstitial Si (2+), 4.54 eV for interstitial Si (4+), 2.35 eV for interstitial As (2+, spin 1/2), 3.61 eV for interstitial Si (3+, spin 1/2), 2.99 eV for the Ge vacancy (2+), 1.64 eV for Ge on As (+), 3.88 eV for the Si vacancy (2+), 1.94 eV for Si on As (+), 2.01 eV for interstitial Ge (+, spin 1/2), 2.08 eV for interstitial As (+), 2.41 eV for the As vacancy (+), 2.54 eV for interstitial Si (+, spin 1/2), 2.59 eV for the Ge vacancy (+, spin 1/2) and 3.20 eV for the Si vacancy (+, spin 1/2). Where a defect costs more at a greater charge, by these energies it never takes that charge with the Fermi level in the gap. As on Si (+) has 3 As at 2.47 Å and 1 Ge at 2.51 Å, where Si had 3 As at 2.37 to 2.40 Å and 1 Ge at 2.39 Å.", "n-type limit: −0.02 eV, counted from the conduction-band bottom into the gap, and so inside the band. Only with the Fermi level there would Ge on As (−) cost nothing. By HSE06's edges that is too near the edge to tell whether n-type doping is hindered. This is with chemical potentials, counted from the elements at 0 K, of −0.03 eV for Ge, −0.15 eV for Si and −0.08 eV for As, in equilibrium with solid GeAs from the Materials Project, solid GeSi₂As₃ from OQMD and solid SiAs₂ from the Materials Project. The limit depends on how stable solid GeSi₂As₃ really is, for which only a predicted structure was used.", "In that growth, with the Fermi level at the conduction-band bottom, the formation energies, in the order in which the acceptors would pin it, are 0.02 eV for Ge on As (−), 0.61 eV for the Si vacancy (2−), 1.26 eV for the Si vacancy (3−, spin 1/2), 1.36 eV for the As vacancy (3−), 1.85 eV for the Si vacancy (4−), 0.48 eV for Si on As (−), 2.16 eV for the Ge vacancy (4−), 1.14 eV for Ge on Si (2−), 1.18 eV for the Ge vacancy (2−), 1.90 eV for the Ge vacancy (3−, spin 1/2), 1.34 eV for the As vacancy (2−, spin 1/2), 2.92 eV for the Ge₂ vacancy (4−), 3.10 eV for As on Ge (4−, spin 1/2), 3.91 eV for the Ge₂ vacancy (5−, spin 1/2), 5.04 eV for the Ge₂ vacancy (6−), 4.30 eV for As on Ge (5−), 0.87 eV for the Si vacancy (−, spin 1/2), 2.70 eV for the Ge₂ vacancy (3−, spin 1/2), 5.71 eV for As on Ge (6−, spin 1/2), 2.87 eV for As on Si (3−), 0.97 eV for As on Ge (−), 1.01 eV for As on Si (−), 2.06 eV for As on Si (2−, spin 1/2), 7.33 eV for As on Ge (7−), 2.62 eV for the Ge₂ vacancy (2−, spin 1), 3.93 eV for interstitial As (3−), 5.27 eV for interstitial Si (4−), 1.45 eV for the As vacancy (−), 3.12 eV for interstitial Si (2−), 3.26 eV for interstitial Ge (2−), 1.70 eV for the Ge vacancy (−, spin 1/2), 3.91 eV for interstitial As (2−, spin 1/2), 2.02 eV for interstitial As (−), 2.45 eV for interstitial Si (−, spin 1/2), 2.53 eV for interstitial Ge (−, spin 1/2) and 3.51 eV for the Ge₂ vacancy (−, spin 3/2). Where a defect costs more at a greater charge, by these energies it never takes that charge with the Fermi level in the gap. Ge on As (−) has 3 Ge at 2.49 Å, where As had 3 Ge at 2.45 Å, and lies 0.3 Å off the site.", "The Ge vacancy (4+), the Ge vacancy (3+), the Si vacancy (4+), the Si vacancy (3+), the As vacancy (3+), the As vacancy (2+), the Ge₂ vacancy (2+), the Ge₂ vacancy (+), Ge on Si (4+), Ge on Si (3+), Ge on As (3+), Ge on As (2+), Si on Ge (2+), Si on Ge (+), Si on As (3+), Si on As (2+), As on Ge (3+), As on Ge (2+), As on Si (3+) and As on Si (2+) are left out, since each doesn't hold that charge here, and takes electrons from the valence band or from distant atoms. The Ge₂ vacancy (8−), the Ge₂ vacancy (7−), interstitial Ge (4−), interstitial Ge (3−), interstitial Si (3−), Ge on Si (4−), Ge on Si (−), Ge on Si (3−), Ge on As (3−), Ge on As (2−), Si on Ge (2−), Si on Ge (−), Si on As (3−), Si on As (2−), As on Ge (3−), As on Ge (2−), As on Si (5−) and As on Si (4−) are left out, since each doesn't hold that charge here, and gives electrons to the conduction band or to distant atoms. Whether a defect holds a charge was tested only in PBEsol or r²SCAN, so a state that is left out might be held with the Fermi level between r²SCAN's band edge and HSE06's. Both limits lie beyond r²SCAN's own band edges, so such a state could pin the Fermi level sooner. A hole or an electron in a wide orbital that is made of a band's own states is taken to move with that band's edge from r²SCAN to HSE06. The formation energies above include that change, which is 0.11 eV for the Ge vacancy (+, spin 1/2), 0.23 eV for the Si vacancy (2+), 0.11 eV for the Si vacancy (+, spin 1/2), 0.23 eV for interstitial Ge (4+), 0.11 eV for interstitial Ge (3+, spin 1/2), 0.23 eV for Ge on Si (2+), 0.11 eV for Ge on Si (+, spin 1/2), 0.23 eV for Ge on As (+), 0.23 eV for Si on As (+), 0.11 eV for the Ge₂ vacancy (−, spin 3/2), 0.44 eV for interstitial Ge (2−), 0.44 eV for interstitial Si (2−), 0.44 eV for interstitial Si (4−), 0.22 eV for interstitial As (2−, spin 1/2), 0.44 eV for Ge on Si (2−), 0.44 eV for As on Ge (5−), 0.88 eV for As on Ge (7−), 0.22 eV for As on Ge (4−, spin 1/2), 0.66 eV for As on Ge (6−, spin 1/2), 0.44 eV for As on Si (3−) and 0.22 eV for As on Si (2−, spin 1/2).", "The remaining notes are on the crystal's structure and ground state.", "At its size, the gap in r²SCAN+rVV10 is typically 20 to 40% too narrow, by our tests, and can be under half the real one."]}, "run_times": {"this_property": ["Our DFT code, r²SCAN single point, 2 runs (12 atoms): 9 s (36 k-points) and 20 s (144 k-points) on 4 vCPUs (AMD EPYC).", "Our DFT code, r²SCAN single point with band energies (12 atoms, 96 k-points, bands at 140 k-points): 13 s on 16 vCPUs (AMD EPYC).", "Our DFT code, r²SCAN single point with band energies, 2 runs (12 atoms, 96 k-points): 17 s (bands at 14 k-points) and 18 s (bands at 15 k-points) on 4 vCPUs (AMD EPYC).", "Our DFT code, HSE06 single point with band energies (12 atoms, 60 k-points, bands at 6 k-points): 4.5 min on 16 vCPUs (Intel Xeon).", "Our DFT code, r²SCAN single point with band energies (12 atoms, 81 k-points, bands at 4 k-points): 16 s on 4 vCPUs (Intel Xeon).", "Our DFT code, r²SCAN DFPT Γ-point phonons, permittivity and Born charges with their ground state (12 atoms, 96 k-points, 432-point k-mesh for the density and further k-points of its own for the field's response): 5.2 min on 16 vCPUs (Intel Xeon).", "pydefect, finite-size charge corrections, 318 runs: 1 to 4 s each on 4 vCPUs, summing to 13 min.", "Its runs, timed or not, include those on the perfect crystal, and any on an element, but not those behind its hull of competing phases."]}}